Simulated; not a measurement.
{"formula": "Tl2AuBr5", "space_group": "C2/m", "property": "Bader charges", "method": {"name": "r²SCAN+rVV10, with Bader's analysis of the density", "program": "our DFT code", "known_error": "In our tests on over 100 crystals, our DFT code's and VASP's mean charges of an element differed by 0.01 e in the median, and by about 0.3 e at most, in perchlorates, where our DFT code's match a calculation with all the electrons."}, "notes": ["Sites are numbered by element in the order of the structure's list, and are given only where an element's atoms differ by 0.05 e or more.", "A Bader charge is not an oxidation state: in a salt it's usually smaller, and in an alloy it also counts how the atoms share the space.", "Our own script averages the atoms' charges, and gives any maximum of the density on a bond between two like atoms of a non-metal or metalloid to those atoms.", "The values leave out spin–orbit coupling."], "caution": "The crystal's structure or ground state is in some doubt; see the notes after the results.", "values": {"mean_charges_e": {"Tl": 0.68, "Au": 0.51, "Br": -0.38}, "charges_of_unlike_sites_e": {"Br1": -0.56, "Br2": -0.33}, "mean_basin_volumes_Å3": {"Tl": 30.4, "Au": 22.8, "Br": 33.1}}, "structure": {"cell": {"a": 9.498, "b": 9.207, "c": 7.265, "beta": 128.47}, "sites": [["Tl", "4i", 0.2938, 0, 0.7112], ["Au", "2a", 0, 0, 0], ["Br", "2d", 0, 0.5, 0.5], ["Br", "8j", 0.0047, 0.19, 0.7651]], "relaxed_in": "r²SCAN+rVV10", "starting_structure": "a calculated one from the Alexandria database"}, "ground_state": {"method": "r²SCAN+rVV10", "program": "our DFT code", "energy_above_hull_meV_per_atom": 20, "magnetic_order": "none"}, "notes_on_the_results": {"notes": ["The remaining notes are on the crystal's structure and ground state.", "In our tests on compounds of Rh, Ir, Pd, Pt or Au with oxygen or a halogen, so narrow a gap in r²SCAN+rVV10 was typically 45 to 65% narrower than HSE06's, which may itself be too wide."]}, "run_times": {"this_property": ["Our DFT code, r²SCAN+rVV10 single point with Bader charges (8 atoms, 150 k-points): 35 s on 4 vCPUs (Intel Xeon)."]}}